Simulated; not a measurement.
{"formula": "BaAgScS3", "space_group": "Pnma", "property": "point defect", "of": {"defect": "N on S's site", "site": ["S", "4c", 0.4097, 0.25, 0.0684]}, "method": {"name": "DD-RSH-CAM supercell at one k-point, with the atoms held where r²SCAN left them after a search in PBEsol, and corrected for its size", "program": "VASP 6.6.1, with our DFT code for the band gap and the permittivities, and pydefect 0.10.1 for the correction", "known_error": "Four deep acceptors' levels were 0.4 to 1.2 eV deeper than measured."}, "notes": ["Charges from +1 to −1 were calculated, in a supercell of 72 atoms whose images lie 10.1 Å apart. There, at one mean-value k-point, away from Γ, VASP relaxed twelve defect structures with PBEsol, and then, with r²SCAN, the best at each charge that the defect held. A relaxation stops, often at its first step in the second functional, once it is predicted to gain under 4 meV more in the first or 8 meV in the second, and that gain is counted. One that runs out of steps may have up to 50 meV left. The size correction (after Kumagai and Oba) uses a static permittivity of 13 to 20 by axis. Of three sites it is on the one that is lowest at a charge of −1, by 0.79 and 1.49 eV in PBEsol. Its other charges were started only there, and on another site its levels may differ.", "Only the nearest neighbours are listed, so longer bonds may be left out.", "The remaining notes are on the crystal's structure and ground state.", "r²SCAN puts Cu's and Ag's filled d levels too high, so such a compound's gap is typically 0.6 to 1.1 eV too narrow, and can close."], "structure": {"cell": {"a": 13.721, "b": 4.006, "c": 10.132}, "sites": [["Ag", "4c", 0.0047, 0.25, 0.0959], ["Ba", "4c", 0.2651, 0.25, 0.5464], ["Sc", "4c", 0.4837, 0.25, 0.838], ["S", "4c", 0.1073, 0.25, 0.8612], ["S", "4c", 0.136, 0.25, 0.2666], ["S", "4c", 0.4097, 0.25, 0.0684]], "relaxed_in": "r²SCAN", "starting_structure": "a calculated one from the Open Quantum Materials Database"}, "values": {"host_band_gap_eV": 2.34, "stable_charges": [1, -1], "transition_levels": [{"charges": "+1/-1", "above_valence_band_eV": 0.42, "below_conduction_band_eV": 1.91}]}, "ground_state": {"method": "r²SCAN", "program": "our DFT code", "energy_above_hull_meV_per_atom": 22, "magnetic_order": "none"}, "notes_on_the_results": {"notes": ["VASP then ran DD-RSH-CAM on three of the defect's structures and on the perfect cell, with the atoms held. Those are the states that were stable in r²SCAN or might become so, and the hybrid hasn't tested any other charge. The valence-band top is the perfect cell's highest level, moved by r²SCAN's step from its k-point to the true top, and the gap of 2.3 eV is DD-RSH-CAM's by our DFT code. DD-RSH-CAM's share of exact exchange falls from 100% at short range to 16% at long range, which is the inverse of the crystal's electronic permittivity, and is half way between at 0.4 Å.", "As the Fermi level rises through the gap, the defect's charge goes from +1 to −1. (+1/−1) lies 0.42 eV above the valence-band top and 1.91 eV below the conduction-band bottom. It takes more than one electron at once (negative U), and there the charge 0 lies 0.11 eV higher.", "Counting from the valence-band top, the study from r²SCAN's energies, in HSE06's gap of 1.9 eV, has (0/−1) shallow, about 0.035 eV from the valence-band top by a hydrogen-like model.", "At a charge of −1, it has 3 Sc at 2.05 to 2.08 Å and 2 Ba at 3.29 Å, where S had 3 Sc at 2.55 to 2.66 Å and 2 Ba at 3.13 Å, and lies 0.4 Å off the site. At a charge of +1, it has 1 S at 1.76 Å and 2 Sc at 2.04 to 2.07 Å, where S had 3 Sc at 2.55 to 2.66 Å and 2 Ba at 3.13 Å (of which 2 Ba are now 3.41 to 4.58 Å away and 1 Sc is now 3.62 Å away), and lies 1.5 Å off the site."]}, "run_times": {"this_property": ["Our DFT code, r²SCAN DFPT permittivity and Born charges with their ground state (24 atoms, 48 k-points, further k-points of its own for the field's response): 3.3 min on 16 vCPUs (Intel Xeon).", "Our DFT code, RPA@r²SCAN dielectric matrix at one q-point with its ground state (24 atoms, 2 k-points, 2,323 empty bands, 100 eV screening cutoff): 1.7 min on 16 vCPUs (AMD EPYC).", "Our DFT code, DD-RSH-CAM single point (24 atoms, 32 k-points): 5.9 min on 32 vCPUs (Intel Xeon).", "Our DFT code, r²SCAN single point (24 atoms, 20 k-points): 15 s on 4 vCPUs (Intel Xeon).", "Our DFT code, HSE06 single point (24 atoms, 32 k-points): 2.3 min on 32 vCPUs (Intel Xeon).", "Our DFT code, r²SCAN single point with band energies (24 atoms, 63 k-points, bands at 4 k-points): 12 s on 16 vCPUs (Intel Xeon).", "Our DFT code, r²SCAN DFPT Γ-point phonons, permittivity and Born charges with their ground state (24 atoms, 48 k-points, further k-points of its own for the field's response): 4.8 min on 16 vCPUs (Intel Xeon).", "pydefect, finite-size charge corrections, 18 runs: 1 to 3 s each on 4 vCPUs, summing to 33 s.", "Its runs, timed or not, include those on the perfect crystal, and the semilocal search for the defect's structures."]}}